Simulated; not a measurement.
{"formula": "NaMg3AlMo5O20", "space_group": "P-1", "property": "electric field gradients and quadrupole couplings", "method": {"name": "r²SCAN", "program": "dft", "known_error": "In our tests on 74 crystals, 83 quadrupole couplings of various elements lay typically 10% from the measured ones, and within 25% four times in five, though small ones can be far off."}, "notes": ["The gradients are for atoms at rest. Vzz is the tensor's principal value of largest size. A coupling is the size of eQVzz/h, for the isotope's tabulated quadrupole moment Q (Stone, IAEA, INDC(NDS)-0833, 2021). A site's number counts its element's sites in the structure's order.", "The remaining notes are on the crystal's structure and ground state.", "In a wide-gap oxide of Ti, V, Nb, Ta, Mo or W, the gap in r²SCAN is typically 0 to 15% below the measured edge of absorption, by our tests."], "caution": "Some of these results are doubtful; see the notes after them.", "structure": {"cell": {"a": 6.846, "b": 6.929, "c": 17.607, "alpha": 87.94, "beta": 87.7, "gamma": 78.66}, "sites": [["Na", "2i", 0.1086, 0.3363, 0.3107], ["Mg", "2i", 0.168, 0.0853, 0.1138], ["Mg", "2i", 0.1837, 0.8277, 0.4932], ["Mg", "2i", 0.2231, 0.5722, 0.8746], ["Al", "2i", 0.2523, 0.3008, 0.7358], ["Mo", "2i", 0.2139, 0.8257, 0.2824], ["Mo", "2i", 0.2484, 0.5466, 0.0876], ["Mo", "2i", 0.2722, 0.3063, 0.5308], ["Mo", "2i", 0.2714, 0.0611, 0.9032], ["Mo", "2i", 0.3179, 0.7799, 0.6928], ["O", "2i", 0.037, 0.6682, 0.2675], ["O", "2i", 0.085, 0.388, 0.1229], ["O", "2i", 0.1251, 0.1334, 0.5049], ["O", "2i", 0.1462, 0.8712, 0.879], ["O", "2i", 0.1559, 0.0562, 0.2338], ["O", "2i", 0.1616, 0.7941, 0.1134], ["O", "2i", 0.1764, 0.7998, 0.6117], ["O", "2i", 0.1949, 0.8767, 0.3781], ["O", "2i", 0.1996, 0.5311, 0.4814], ["O", "2i", 0.1969, 0.1215, 0.9959], ["O", "2i", 0.2266, 0.589, 0.7517], ["O", "2i", 0.2346, 0.2853, 0.8428], ["O", "2i", 0.2525, 0.3432, 0.6309], ["O", "2i", 0.26, 0.5354, 0.9887], ["O", "2i", 0.2859, 0.0197, 0.7324], ["O", "2i", 0.4355, 0.2969, 0.333], ["O", "2i", 0.4666, 0.7184, 0.2619], ["O", "2i", 0.4752, 0.0355, 0.1028], ["O", "2i", 0.4777, 0.457, 0.1284], ["O", "2i", 0.4819, 0.7905, 0.494]], "relaxed_in": "r²SCAN", "starting_structure": "a calculated one from the Materials Project"}, "values": {"sites": {"Na": {"Vzz_1e21_V_per_m2": 1.08, "asymmetry": 0.46, "isotope": "23Na", "quadrupole_coupling_size_MHz": 2.72, "highest_NQR_line_MHz": 1.41}, "Mg1": {"Vzz_1e21_V_per_m2": 0.83, "asymmetry": 0.72, "isotope": "25Mg", "quadrupole_coupling_size_MHz": 3.98, "highest_NQR_line_MHz": 1.1}, "Mg2": {"Vzz_1e21_V_per_m2": -0.4, "asymmetry": 0.11, "isotope": "25Mg", "quadrupole_coupling_size_MHz": 1.91, "highest_NQR_line_MHz": 0.571}, "Mg3": {"Vzz_1e21_V_per_m2": 0.81, "asymmetry": 0.67, "isotope": "25Mg", "quadrupole_coupling_size_MHz": 3.87, "highest_NQR_line_MHz": 1.08}, "Al": {"Vzz_1e21_V_per_m2": -1.27, "asymmetry": 0.73, "Vzz_axis": "towards a neighbouring O", "isotope": "27Al", "quadrupole_coupling_size_MHz": 4.5, "highest_NQR_line_MHz": 1.24}, "Mo1": {"Vzz_1e21_V_per_m2": -7.84, "asymmetry": 0.56, "isotope": "95Mo", "quadrupole_coupling_size_MHz": 4.17, "highest_NQR_line_MHz": 1.19}, "Mo2": {"Vzz_1e21_V_per_m2": 5.05, "asymmetry": 0.36, "isotope": "95Mo", "quadrupole_coupling_size_MHz": 2.69, "highest_NQR_line_MHz": 0.788}, "Mo3": {"Vzz_1e21_V_per_m2": 2.24, "asymmetry": 0.74, "isotope": "95Mo", "quadrupole_coupling_size_MHz": 1.19, "highest_NQR_line_MHz": 0.329}, "Mo4": {"Vzz_1e21_V_per_m2": -7.52, "asymmetry": 0.63, "isotope": "95Mo", "quadrupole_coupling_size_MHz": 4.0, "highest_NQR_line_MHz": 1.13}, "Mo5": {"Vzz_1e21_V_per_m2": 7.64, "asymmetry": 0.79, "isotope": "95Mo", "quadrupole_coupling_size_MHz": 4.06, "highest_NQR_line_MHz": 1.11}, "O1": {"Vzz_1e21_V_per_m2": 4.6, "asymmetry": 0.53, "isotope": "17O", "quadrupole_coupling_size_MHz": 2.84, "highest_NQR_line_MHz": 0.813}, "O2": {"Vzz_1e21_V_per_m2": 2.78, "asymmetry": 0.78, "isotope": "17O", "quadrupole_coupling_size_MHz": 1.72, "highest_NQR_line_MHz": 0.472}, "O3": {"Vzz_1e21_V_per_m2": 3.11, "asymmetry": 0.05, "isotope": "17O", "quadrupole_coupling_size_MHz": 1.93, "highest_NQR_line_MHz": 0.578}, "O4": {"Vzz_1e21_V_per_m2": 2.9, "asymmetry": 0.65, "isotope": "17O", "quadrupole_coupling_size_MHz": 1.79, "highest_NQR_line_MHz": 0.503}, "O5": {"Vzz_1e21_V_per_m2": 2.2, "asymmetry": 0.06, "isotope": "17O", "quadrupole_coupling_size_MHz": 1.36, "highest_NQR_line_MHz": 0.407}, "O6": {"Vzz_1e21_V_per_m2": 2.38, "asymmetry": 0.46, "isotope": "17O", "quadrupole_coupling_size_MHz": 1.47, "highest_NQR_line_MHz": 0.426}, "O7": {"Vzz_1e21_V_per_m2": 2.07, "asymmetry": 0.98, "isotope": "17O", "quadrupole_coupling_size_MHz": 1.28, "highest_NQR_line_MHz": 0.34}, "O8": {"Vzz_1e21_V_per_m2": 1.77, "asymmetry": 0.35, "isotope": "17O", "quadrupole_coupling_size_MHz": 1.1, "highest_NQR_line_MHz": 0.321}, "O9": {"Vzz_1e21_V_per_m2": -2.41, "asymmetry": 0.97, "isotope": "17O", "quadrupole_coupling_size_MHz": 1.49, "highest_NQR_line_MHz": 0.396}, "O10": {"Vzz_1e21_V_per_m2": -2.51, "asymmetry": 0.95, "isotope": "17O", "quadrupole_coupling_size_MHz": 1.55, "highest_NQR_line_MHz": 0.413}, "O11": {"Vzz_1e21_V_per_m2": 4.45, "asymmetry": 0.58, "isotope": "17O", "quadrupole_coupling_size_MHz": 2.75, "highest_NQR_line_MHz": 0.782}, "O12": {"Vzz_1e21_V_per_m2": 4.46, "asymmetry": 0.87, "isotope": "17O", "quadrupole_coupling_size_MHz": 2.76, "highest_NQR_line_MHz": 0.746}, "O13": {"Vzz_1e21_V_per_m2": 4.35, "asymmetry": 0.16, "isotope": "17O", "quadrupole_coupling_size_MHz": 2.69, "highest_NQR_line_MHz": 0.803}, "O14": {"Vzz_1e21_V_per_m2": 2.19, "asymmetry": 0.26, "isotope": "17O", "quadrupole_coupling_size_MHz": 1.36, "highest_NQR_line_MHz": 0.402}, "O15": {"Vzz_1e21_V_per_m2": 4.56, "asymmetry": 0.61, "isotope": "17O", "quadrupole_coupling_size_MHz": 2.82, "highest_NQR_line_MHz": 0.797}, "O16": {"Vzz_1e21_V_per_m2": -1.09, "asymmetry": 0.96, "isotope": "17O", "quadrupole_coupling_size_MHz": 0.676, "highest_NQR_line_MHz": 0.18}, "O17": {"Vzz_1e21_V_per_m2": 4.39, "asymmetry": 0.27, "isotope": "17O", "quadrupole_coupling_size_MHz": 2.72, "highest_NQR_line_MHz": 0.804}, "O18": {"Vzz_1e21_V_per_m2": 2.22, "asymmetry": 0.8, "isotope": "17O", "quadrupole_coupling_size_MHz": 1.38, "highest_NQR_line_MHz": 0.376}, "O19": {"Vzz_1e21_V_per_m2": 2.56, "asymmetry": 0.65, "isotope": "17O", "quadrupole_coupling_size_MHz": 1.58, "highest_NQR_line_MHz": 0.444}, "O20": {"Vzz_1e21_V_per_m2": 2.18, "asymmetry": 0.74, "isotope": "17O", "quadrupole_coupling_size_MHz": 1.35, "highest_NQR_line_MHz": 0.373}}}, "ground_state": {"method": "r²SCAN", "program": "dft", "energy_above_hull_meV_per_atom": 0, "magnetic_order": "none"}, "notes_on_the_results": {"notes": ["By Löwdin's projections, Al's p orbital along the axis of Vzz holds 0.44 electrons, and the two across it 0.43 each on average. These counts move charge from anions to cations, so they compare only between sites with like neighbours, and to about 0.03 electron. In our tests an imbalance of under 0.2 electron followed the gradient poorly.", "Where the asymmetry is near 1, Vzz's sign and axis say little."]}, "run_times": {"this_property": ["r²SCAN single point with electric field gradients (60 atoms, 60 k-points): 49 s on 16 vCPUs (AMD EPYC).", "r²SCAN single point (60 atoms, 60 k-points): 58 s on 16 vCPUs (AMD EPYC).", "Together these used 29 vCPU-minutes."]}}